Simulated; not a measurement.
{"material": "amorphous Si₉₄La₆ oxynitride with 35% N", "nominal_atomic_percent": {"La": 2.24, "N": 21.92, "O": 40.72, "Si": 35.12}, "how_its_cells_were_made": "The learned potential PET-MAD-S 1.6 cooled 6 melts of about 101 atoms (starting temperature 3800 to 4100 K) at 85 to 90 K/ps, with its pressure corrected to DFT's, to 45% of their starting temperature, and then to 300 K in a few ps. VASP, in r²SCAN+rVV10 without spin, then relaxed each glass's atoms and volume at 0 K. Springs kept the hot anions from pairing. So fast a quench leaves more disorder than a real glass has, and the composition may really crystallise or unmix.", "cell": "Number 6 of 6. One cell's values scatter about the glass's.", "atoms_in_the_cell": {"La": 2, "N": 22, "O": 40, "Si": 35}, "structure": {"method": "A learned potential's quench, last relaxed in r²SCAN+rVV10 by our DFT code.", "cubic_cell_side_angstrom": 10.774, "positions_angstrom": {"La": [[8.86, 4.69, 3.05], [0.42, 1.62, 3.21]], "N": [[5.51, 0.65, 9.17], [7.85, 5.07, 7.78], [9.05, 4.97, 10.13], [3.08, 8.04, 0.55], [0.1, 7.52, 5.46], [2.42, 2.3, 9.18], [0.55, 3.78, 10.09], [0.52, 3.88, 5.36], [8.46, 8.94, 1.11], [10.0, 3.11, 7.93], [5.87, 2.93, 7.4], [0.58, 0.76, 8.74], [2.68, 0.89, 2.61], [4.98, 3.06, 10.19], [0.93, 5.91, 0.47], [7.42, 2.89, 9.58], [8.02, 7.38, 9.56], [8.23, 3.49, 5.71], [10.72, 3.66, 2.13], [10.43, 6.36, 8.43], [2.71, 3.45, 1.04], [5.53, 4.44, 5.58]], "O": [[4.33, 6.13, 7.25], [3.31, 10.24, 4.95], [9.47, 10.64, 7.13], [9.72, 1.74, 5.18], [3.12, 4.89, 9.29], [1.56, 7.09, 2.81], [8.79, 7.63, 7.02], [6.96, 9.81, 10.12], [4.66, 10.16, 0.67], [8.05, 6.48, 1.41], [0.43, 8.57, 0.93], [4.61, 1.62, 5.46], [2.58, 3.26, 3.74], [8.26, 6.56, 4.82], [6.6, 0.97, 1.18], [6.64, 5.44, 3.28], [3.08, 5.52, 4.9], [7.18, 9.58, 7.64], [1.39, 9.5, 3.69], [2.71, 10.11, 9.48], [5.79, 7.92, 1.18], [5.44, 7.04, 5.1], [7.0, 8.13, 3.36], [7.02, 3.48, 1.45], [4.88, 8.75, 9.08], [7.51, 2.04, 3.48], [4.92, 2.48, 2.61], [2.77, 0.65, 7.15], [3.09, 3.48, 6.37], [3.93, 9.07, 2.89], [0.6, 8.86, 7.74], [10.0, 8.22, 3.19], [10.12, 10.77, 2.13], [8.49, 9.24, 5.21], [2.67, 7.47, 8.88], [7.36, 0.72, 5.8], [1.79, 6.18, 7.1], [6.4, 5.37, 10.52], [4.96, 10.11, 6.86], [9.59, 9.64, 9.53]], "Si": [[6.44, 2.18, 2.24], [1.53, 7.38, 1.16], [5.93, 0.1, 10.76], [8.08, 10.19, 6.46], [1.06, 4.13, 0.97], [0.57, 7.28, 7.21], [2.18, 4.11, 5.11], [0.72, 8.02, 3.88], [8.64, 3.85, 8.84], [4.66, 3.07, 6.19], [7.85, 6.07, 10.61], [4.38, 8.73, 1.4], [8.08, 1.92, 5.02], [6.71, 6.74, 4.15], [5.92, 2.27, 8.93], [5.7, 9.92, 8.27], [10.74, 5.41, 9.88], [7.29, 7.93, 1.8], [0.62, 2.51, 8.97], [8.71, 6.55, 8.2], [6.91, 4.16, 6.64], [8.32, 8.94, 10.19], [2.29, 0.68, 8.7], [2.87, 10.21, 3.42], [9.16, 7.78, 5.44], [3.28, 2.48, 2.45], [3.29, 3.44, 10.13], [4.51, 5.81, 5.65], [10.48, 10.14, 8.28], [9.98, 9.22, 1.83], [3.94, 0.29, 6.12], [3.36, 8.65, 9.7], [6.42, 3.77, 10.72], [10.0, 3.2, 6.16], [3.02, 6.06, 8.18]]}}, "density": {"method": "The volume that VASP's r²SCAN+rVV10 gave after the learned potential's quench.", "known_error": "It was 4% from the measured density (root mean square) in 45 oxide glasses and dense films.", "g_per_cm3": 2.93}, "thermal_conductivity": {"method": "Calculated by the harmonic theory of Allen and Feldman, in r²SCAN+rVV10 without spin, by our plane-wave PAW DFT code. That relaxed the cell's atoms again at its volume, to 0.003 eV/Å, and found its force constants by perturbation theory, at 500 eV and Γ. They were interpolated to 4×4×4 wavevectors, with the long-ranged forces of the Born charges. A mode's diffusivity sums its couplings to the others by the heat flux, and we gave that sum's delta function a Gaussian's standard deviation of 1.6 meV, which is four spacings of the lower half of the modes. The modes have Bose–Einstein statistics, and the structure is frozen at every temperature. Anharmonicity, the long free paths of sound waves, any electrons' heat and a film's interfaces are left out.", "known_error": "It usually reads low, and it failed its check on films. For about 55 bulk oxide glasses at room temperature, it gave a median 0.8 of the measured value, and 0.65 to 1.1 for eight in ten. About a quarter of those were measured as diffusivities, which we multiplied by our own heat capacities. For 19 oxide and nitride films the median was 0.8 too, but that range was 0.5 to 1.6, and it predicted the changes between one laboratory's films no better than assuming none. In–Zn and In–Ga–Zn oxides read 0.45 to 0.75, and no oxide of Hf or Zr could be checked. Other temperatures are nearly unchecked, and the cold values can be much lower still, as Si₃N₄'s was at 100 K.", "at_300_k_w_per_m_k": 1.08, "along_x_y_and_z_at_300_k_w_per_m_k": [1.13, 0.966, 1.15], "by_temperature_w_per_m_k": {"100 K": 0.439, "150 K": 0.676, "200 K": 0.852, "250 K": 0.982, "300 K": 1.08, "400 K": 1.22, "500 K": 1.3, "600 K": 1.35}}, "dielectric_response": {"method": "Perturbation theory in r²SCAN+rVV10 by our DFT code, on a shifted 2×2×2 mesh, with the ions' part from the harmonic modes at Γ. One soft mode can dominate that part in a cell.", "known_error": "These weren't themselves checked against measurements. In 356 oxide cells both constants were a median 2% above those of a method in VASP, whose static constant erred by about 25% against measured oxides. That one was 1.6 to 1.8 times too high for five of nine films with much La or Zr, and only 0.4 to 0.6 of the four highest measured constants, those of Nb₂O₅, SrTa₂O₆, LaLuO₃ and a bismuth borate.", "electronic_dielectric_constant": 3.01, "static_dielectric_constant": 6.78, "mean_born_charges_e": {"La": 3.82, "N": -2.21, "O": -1.84, "Si": 3.27}}, "run_times": ["r²SCAN+rVV10 relaxation, perturbation theory with a field and Allen–Feldman sums in our DFT code (99 atoms): 363 s on 16 vCPUs (AMD EPYC)."]}